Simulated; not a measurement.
{"formula": "C", "space_group": "Fd-3m", "property": "the electronic and static permittivities, Born charges and optical vibrations at Γ", "method": {"name": "the dielectric response, starting from the crystal as relaxed in HSE06+D3", "program": "our DFT code", "run_in": "HSE06+D3", "as_run": ["Our DFT code calculated the response to a field and the vibrations at Γ by perturbation theory in HSE06+D3, for the relaxed crystal."], "by_quantity": ["birefringence: HSE06+D3, of the electrons alone, at long wavelengths; in size", "refractive index: HSE06+D3, of the electrons alone, at long wavelengths"], "in_general": "Perturbation theory gives the electronic permittivity and, except in most magnets, the Born charges. Where it can't take the ground state's functional, another stands in. Harmonic vibrations give the ions' part. Against measurements, r²SCAN's electronic permittivity was typically 5% off (HSE06's 2%), at worst 31% high or 66% low, and the top frequency 3%. Across 120 crystals, r²SCAN's static permittivity was typically 4% off below 20, and 21% above. Our DFT code gives the electrons' response and force constants. A repeat uses VASP. Our own scripts take slopes where runs give only forces or Berry phases, impose symmetry and sum rules, find the modes, and apply Gonze and Lee's formulas."}, "notes": ["Our DFT code calculated the response to a field and the vibrations at Γ by perturbation theory in HSE06+D3, for the relaxed crystal.", "The Born charges are zero by symmetry."], "values": {"electronic_permittivity": 5.56, "static_permittivity": 5.6, "refractive_index": 2.358, "birefringence": 0, "lowest_optical_vibration_at_Γ_in_cm⁻¹": 1386, "highest_vibration_at_Γ_without_the_longitudinal_shift_in_cm⁻¹": 1386, "highest_vibration_at_Γ_with_the_longitudinal_shift_in_cm⁻¹": 1386}, "structure": {"origin_choice": 2, "cell": {"a": 3.533}, "sites": [["C", "8a", 0.125, 0.125, 0.125]], "relaxed_in": "HSE06+D3", "starting_structure": "a measured one from the Crystallography Open Database"}, "notes_on_the_results": {"notes": ["Electronic permittivity ε∞, with the ions held: 5.56. Well below the gap and above the vibrations, the mean gives a refractive index of 2.358.", "No vibration is polar, so the static permittivity is the same.", "Optical vibrations at Γ in cm⁻¹: 1386 (×3)."]}, "run_times": {"this_calculation": ["Our DFT code, HSE06+D3 DFPT Γ-point phonons with their ground state (2 atoms, 9×9×9 k-mesh): 15 s on 16 vCPUs (Intel Xeon).", "Our DFT code, HSE06 single point (2 atoms, 6×6×6 k-mesh): 3 s on 16 vCPUs (Intel Xeon).", "Our DFT code, HSE06 DFPT permittivity and Born charges with their ground state (2 atoms, 6×6×6 k-mesh, 6×6×6 k-mesh for the field's response in a reduced basis, 5×5×5 k-mesh for the exact exchange in that response): 26 s on 16 vCPUs (Intel Xeon).", "Together these used 12 vCPU-minutes."]}}